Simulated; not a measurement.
{"guest": "F", "face": "RhAl(110)", "about": "F in place of Al, from the face inwards. That bears on whether it gathers at the face of a growing film of RhAl, or is buried in it. The face was cut from the crystal with a = 2.99 Å, with Al and Rh outermost.", "method": "Plane-wave PAW DFT in VASP 6.6.1, with its usual datasets at 450 eV. rev-vdW-DF2 made the structures, from the proposals of the learned potential PET-MAD. RPBE, BEEF-vdW and r²SCAN+rVV10 are single points on those, with all lengths scaled to each one's own lattice. The face is an ideal one, in a small cell with no other defect, and energies are electronic unless they say otherwise. The slab is Al36Rh36, 10.7 Å thick with its lowest 24 atoms held, in a cell of 0.76 nm² by 24.1 Å. Its k-mesh is 3×3 for structures and 4×4 shifted for energies, which are extrapolated from a Gaussian smearing of 0.2 eV, and have a dipole correction. The slab's runs have no spin, and each state was tested for a magnet from one start in rev-vdW-DF2. Against rev-vdW-DF2's, lengths are +1.1% in RPBE, +0.7% in BEEF-vdW, -0.5% in r²SCAN+rVV10. The guest is counted from HF less ½ H2, in the gas, and the atom that it replaces from solid Al, which needn't be in equilibrium with this compound.", "search": "One Al atom was replaced in each of 3 of its planes. At each site, PET-MAD relaxed 32 starts up to 1.5 Å off the site, and DFT the lowest one or two that stayed within 2.4 Å of it and left the other atoms on theirs. Any structure in which whole planes of the film had slid was set aside, even if lower, since these values are for the unfaulted film. The guest may be lower between the atoms, on top of the face, or where a neighbour has filled the site, none of which is sought here, and nor is any barrier.", "known_errors": ["Our check against measurements, mostly quoted ones, had only lone atoms in pure metals, with no halogen and only two on a lattice site. It added the interstitials' zero-point energies. For the deepest H's energy against the enthalpy of solution in the bulk, in 14 cases (H), rev-vdW-DF2 was off by a mean 0.11 eV (24% of their mean size), and by 21% in the changes between them, which met our mark. The first figure is 42% in RPBE, 52% in BEEF-vdW and 23% in r²SCAN+rVV10. For the face's state against the deepest, beside the enthalpy of segregation, in 15 cases (C, S, Si and H), rev-vdW-DF2 was off by a mean 0.29 eV (23% of their mean size), and by 56% in the changes between them, which missed our mark. The first figure is 25% in RPBE, 25% in BEEF-vdW and 30% in r²SCAN+rVV10. Those on a lattice site were off by 0.70 eV (50%) and 0.75 eV (79%), against measurements that we had marked beforehand as weak.", "In random samples, the differences between a case's states and tops moved by a mean 0.01 eV (1% of their mean size) and at most 0.10 eV, in 174 cases, with two more k-points each way in rev-vdW-DF2. Lone atoms' formation energies then moved by a mean 0.01 eV (1% of their mean size) and at most 0.14 eV, in 171 cases. The Bader charges' grid wasn't tested.", "Our DFT code, a second code with its own datasets, differed on the energies between states and tops by a mean 0.02 eV (1% of their mean size) and at most 0.14 eV, in 122 cases, and in r²SCAN+rVV10 by a mean 0.02 eV (1% of their mean size) and at most 0.15 eV, in 122 cases. It didn't repeat the formation energies.", "On lattice sites, a larger slab moved those differences in rev-vdW-DF2 by a mean 0.11 eV (13% of their mean size) and at most 0.53 eV, in 18 cases, and the formation energies by a mean 0.09 eV (5% of their mean size) and at most 0.59 eV, in 20 cases.", "Between the atoms, a larger slab moved those differences in rev-vdW-DF2 by a mean 0.08 eV (4% of their mean size) and at most 0.37 eV, in 9 cases, and the formation energies by a mean 0.05 eV (4% of their mean size) and at most 0.20 eV, in 9 cases.", "With three times the starts, on the same potential, 1 of 119 states and 1 of 15 tops were new or over 0.05 eV lower."], "sites": [{"site_under_the_outermost_atoms_Å": 0.0, "the_guest_lies": "beside or over the vacancy, rather than in it", "formation_energy_eV": {"rev-vdW-DF2": 2.82, "RPBE": 2.81, "BEEF-vdW": 2.55, "r²SCAN+rVV10": 2.89, "range": "0.34 eV, 12% of their mean size", "signs": "agree"}, "energy_over_that_at_4.3_Å_eV": {"rev-vdW-DF2": -2.13, "RPBE": -2.38, "BEEF-vdW": -2.25, "r²SCAN+rVV10": -2.4, "range": "0.27 eV, 12% of their mean size", "signs": "agree"}, "in_rev-vdW-DF2": {"move_off_the_site_Å": 1.84, "height_over_the_clean_face's_outermost_atoms_Å": 1.26, "nearest_neighbours_Å": {"Rh": [2.18, 2.19]}, "bader_charge_e": -0.65, "largest_move_of_a_film_atom_Å": 0.16, "it_and_its_neighbours_Å": "F 0.00 0.00 1.26; Rh 0.37 1.61 -0.17; Rh 1.29 -1.04 -0.17"}}, {"site_under_the_outermost_atoms_Å": 2.2, "the_guest_lies": "beside or over the vacancy, rather than in it", "formation_energy_eV": {"rev-vdW-DF2": 5.1, "RPBE": 5.28, "BEEF-vdW": 4.93, "r²SCAN+rVV10": 5.31, "range": "0.38 eV, 7% of their mean size", "signs": "agree"}, "energy_over_that_at_4.3_Å_eV": {"rev-vdW-DF2": 0.15, "RPBE": 0.09, "BEEF-vdW": 0.13, "r²SCAN+rVV10": 0.01, "range": "0.14 eV, of values near zero", "signs": "too near zero to tell"}, "in_rev-vdW-DF2": {"move_off_the_site_Å": 1.54, "height_over_the_clean_face's_outermost_atoms_Å": -1.02, "nearest_neighbours_Å": {"Al": [1.82]}, "bader_charge_e": -0.86, "largest_move_of_a_film_atom_Å": 0.34, "it_and_its_neighbours_Å": "F 0.00 0.00 -1.02; Al 1.19 0.39 0.30"}}, {"site_under_the_outermost_atoms_Å": 4.3, "the_guest_lies": "in the site", "formation_energy_eV": {"rev-vdW-DF2": 4.95, "RPBE": 5.19, "BEEF-vdW": 4.8, "r²SCAN+rVV10": 5.29, "range": "0.49 eV, 10% of their mean size", "signs": "agree"}, "in_rev-vdW-DF2": {"move_off_the_site_Å": 0.08, "height_over_the_clean_face's_outermost_atoms_Å": -4.39, "nearest_neighbours_Å": {"Rh": [2.6, 2.6, 2.64, 2.64, 2.64, 2.64, 2.65, 2.65], "Al": [2.88, 2.89, 2.94, 2.94, 3.01, 3.01]}, "bader_charge_e": -0.71, "largest_move_of_a_film_atom_Å": 0.1, "it_and_its_neighbours_Å": "F 0.00 0.00 -4.39; Rh -0.50 1.45 -6.49; Rh 0.51 -1.44 -6.49; Rh -2.54 0.72 -4.32; Rh 2.54 -0.71 -4.32; Rh -0.50 1.43 -2.23; Rh 0.51 -1.43 -2.23; Rh -1.53 -2.16 -4.32; Rh 1.54 2.16 -4.32; Al -1.96 -0.69 -6.40; Al 1.96 0.69 -6.39; Al 0.98 -2.77 -4.33; Al -0.97 2.77 -4.33; Al -1.96 -0.69 -2.22; Al 1.97 0.69 -2.22"}}], "doubts": ["Some of these results are doubtful; see the notes after them."], "notes_on_the_results": {"doubts": ["The state at 0.0 Å isn't the lowest that was found. A structure with the guest over 2.4 Å from the site lies 1.00 eV lower, in rev-vdW-DF2 on the structures' mesh, and such structures weren't sought for themselves."]}, "run_times": ["rev-vdW-DF2 single points on a crystal at several volumes in VASP, 2 runs (1 to 2 atoms): 364 to 419 s each on 16 vCPUs (AMD EPYC).", "RPBE single points on a crystal at several volumes in VASP, 2 runs (1 to 2 atoms): 19 to 27 s each on 16 vCPUs (AMD EPYC).", "BEEF-vdW single points on a crystal at several volumes in VASP, 2 runs (1 to 2 atoms): 347 to 402 s each on 16 vCPUs (AMD EPYC).", "r²SCAN+rVV10 single points on a crystal at several volumes in VASP, 2 runs (1 to 2 atoms): 100 to 111 s each on 16 vCPUs (AMD EPYC).", "a search with the learned potential PET-MAD, 4 runs (72 atoms): 47 to 70 s each on 16 vCPUs (AMD EPYC).", "rev-vdW-DF2 relaxation of a slab in VASP, with the learned potential PET-MAD choosing the steps, 9 runs (72 atoms): 820 to 1,673 s each on 16 vCPUs (AMD EPYC).", "rev-vdW-DF2 single point on a slab in VASP, with Bader's charges by critic2, 5 runs (72 atoms): 408 to 792 s each on 16 vCPUs (AMD EPYC).", "RPBE, BEEF-vdW and r²SCAN+rVV10 single points on a slab in VASP, 4 runs (72 atoms): 3,312 to 9,122 s each on 16 vCPUs (AMD EPYC).", "rev-vdW-DF2 test for spin in VASP, 4 runs (72 atoms): 7,644 to 9,857 s each on 16 vCPUs (AMD EPYC, Intel Xeon).", "rev-vdW-DF2 relaxation of a molecule, and its single points in four functionals, in VASP, 2 runs (2 atoms): 132 to 278 s each on 16 vCPUs (AMD EPYC, Intel Xeon)."]}